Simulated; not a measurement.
{"formula": "NaGe2N3", "space_group": "Cmc2_1", "property": "relaxed structure and formation energy", "method": {"name": "r²SCAN", "program": "dft", "known_error": "On compounds other than oxides and halides in our tests, it missed measured formation enthalpies by 0.06 eV per atom and volumes by 1.6% on average. Its competing phases and elements may have used any of our builds. Put on one zero, their energies agreed within 0.13 meV per atom in nine of ten, but about one magnetic run in fifty ended in another state."}, "notes": ["A learned potential took the relaxation's first steps, and DFT finished it. No distortion of lower symmetry was looked for, except any that an order of spins or orbitals brings, so the crystal may be unstable against one.", "The hull is built from a list of measured and predicted phases of these elements, in the same method. Most of those were relaxed by a learned potential and then loosely by DFT, which in a few left the potential's cell as it was.", "A label such as N1 counts that element's sites, in the structure's order.", "The formation energy is relative to bcc Na, diamond Ge and N₂ molecules.", "Our list of phases has no other structure of this formula, so none was compared.", "The gap in r²SCAN is typically 20 to 30% too narrow, by our tests."], "values": {"formation_energy_eV_per_atom": -0.341, "energy_above_hull_meV_per_atom": 0, "cohesive_energy_eV_per_atom": 4.21, "band_gap_eV": 3.08, "gap_is_direct": false, "least_direct_gap_eV": 3.24, "density_g_per_cm3": 4.78, "volume_Å3_per_atom": 12.18, "magnetic_order": "none", "dimensions_of_bonding": 3, "is_polar": true, "nearest_neighbours_Å": {"Ge–N": 1.79, "Na–N": 2.35}, "neighbours": {"Na": "5 N (4 at 2.35 to 2.45 and 1 at 2.79 Å)", "Ge": "4 N (1 at 1.79 and 3 at 1.87 Å) [GeN₄ tetrahedron, angles 106 to 115°]", "N1": "2 Ge at 1.79 Å (135° apart) and 3 Na (1 at 2.35, 1 at 2.42 and 1 at 2.79 Å)", "N2": "3 Ge at 1.87 Å and 1 Na at 2.45 Å"}, "shortest_distances_of_other_pairs_Å": {"Na–Ge": 3.1, "Ge–Ge": 3.14, "Na–Na": 3.18}, "lowest_mixture_of_other_formulas": [{"formula": "Ge3N4", "space_group": "P6_3/m", "share_of_atoms": 0.583, "formation_energy_eV_per_atom": -0.164, "structure_is_from": "the Materials Project"}, {"formula": "Na2GeN2", "space_group": "Pbca", "share_of_atoms": 0.417, "formation_energy_eV_per_atom": -0.291, "structure_is_from": "the Materials Project"}], "energy_above_that_mixture_meV_per_atom": -124}, "structure": {"cell": {"a": 9.873, "b": 5.778, "c": 5.124}, "sites": [["Na", "4a", 0, 0.1623, 0], ["Ge", "8b", 0.1681, 0.3434, 0.4676], ["N", "4a", 0, 0.243, 0.5371], ["N", "8b", 0.2091, 0.3679, 0.1125]], "relaxed_in": "r²SCAN", "before_relaxation": {"source": "a calculated one from the Materials Project", "space_group": "Cmc2_1", "cell": {"a": 9.877, "b": 5.782, "c": 5.125}, "sites": [["Na", "4a", 0, 0.1624, 0], ["Ge", "8b", 0.168, 0.3431, 0.4666], ["N", "4a", 0, 0.2419, 0.5374], ["N", "8b", 0.2087, 0.3677, 0.1112]]}}, "notes_on_the_results": {"notes": ["Through its 5 N, Na shares edges with 2 Na and 2 Ge, and corners with 2 Na (Na–N–Na 159°) and 8 Ge. Through its 4 N, Ge shares an edge with 1 Na, and corners with 4 Na and 7 Ge (Ge–N–Ge 114 to 135°).", "The relaxed crystal is itself among the listed phases, one from the Materials Project, and the Materials Project or the COD lists a sample in its space group.", "No moments survive from a start with parallel spins.", "The band gap is indirect, from a point near k = (0.33, 0, 0.44) to Γ. The least direct gap lies at Γ. Here k is in the reciprocal axes of the conventional cell."]}, "run_times": {"relaxation_and_ground_state": ["r²SCAN single point, 2 runs (12 atoms): 15 s (256 k-points) and 18 s (72 k-points, spin-polarised) on 4 vCPUs (Intel Xeon).", "r²SCAN relaxation (12 atoms, 72 k-points, 6 steps): 10 s on 4 vCPUs (AMD EPYC 9R45).", "r²SCAN single point with band energies (12 atoms, 72 k-points, bands at 85 k-points): 5 s on 16 vCPUs (AMD EPYC).", "r²SCAN single point with band energies, 2 runs (12 atoms, 72 k-points): 6 s (bands at 15 k-points) and 7 s (bands at 11 k-points) on 4 vCPUs.", "Together these used 5.1 vCPU-minutes."]}}